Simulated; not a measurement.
{"formula": "AgCuZnSnSe4", "space_group": "I-4", "property": "Seebeck coefficient against doping and temperature", "of": {"carriers": "electrons"}, "method": {"name": "Boltzmann equation at a constant relaxation time, on HSE06's bands with spin–orbit coupling, as our own script fitted them to its levels and r²SCAN's", "program": "The DFT code and BoltzTraP2 26.3.1", "known_error": "In our tests on five undoped semimetals at 300 K, it had the wrong sign in two, and missed the measured coefficients by 8 to 79 μV/K, while it gave another, Fe₂VAl, a false gap of about 1 eV. In later tests with the DFT code on ScAs and WSi₂, whose bands overlap by over 1 eV, it had the right signs, and missed their small coefficients by up to 7 μV/K. In our tests on 16 doped crystals with gaps under 1 eV in r²SCAN, it missed 66 measured coefficients by 20 μV/K in the median, and nine in ten by under 70."}, "notes": ["BoltzTraP2 interpolated the bands from 214 k-points that symmetry leaves distinct, and misses further points near the edges by about 2 meV.", "Each mass is that of one parabolic band with as many electrons and the same conductivity or Seebeck coefficient. Those are of the electrons alone, and count the undoped crystal's own among them.", "The values without an axis are for grains of all orientations side by side.", "While one sign of carrier conducts, the coefficient depends on how the relaxation time changes with energy, and not on its length. The second set of values has scattering in proportion to the density of states, which in doped crystals missed measurements by more, nearly always falling short, and sometimes had the wrong sign.", "Doping only moves the Fermi level in the static crystal's bands, which is crude at 10²¹ per cm³. Phonon drag and polarons are left out, and whether the crystal can be so doped or so heated isn't calculated.", "The remaining notes are on the crystal's structure and ground state.", "r²SCAN+rVV10 puts Cu's and Ag's filled d levels too high, so such a compound's gap is typically 0.6 to 1.1 eV too narrow, and can close."], "caution": "Some of these results are doubtful; see the notes after them.", "values": {"net_doping_per_cm3": [1e+18, 1e+19, 1e+20, 1e+21], "seebeck_coefficient_microvolt_per_K": {"300 K": [-207, -70, -42, null], "600 K": [-301, -134, -80, null], "900 K": [-358, -200, -118, null]}, "seebeck_coefficient_with_scattering_by_density_of_states_microvolt_per_K": {"300 K": [-152, -30, 44, null], "600 K": [-234, -70, 36, null], "900 K": [-286, -110, 18, null]}, "seebeck_coefficient_by_axis_microvolt_per_K": {"a": {"300 K": [-207, -71, -45, null], "600 K": [-302, -136, -86, null], "900 K": [-362, -204, -128, null]}, "c": {"300 K": [-207, -69, -36, null], "600 K": [-299, -132, -65, null], "900 K": [-350, -191, -94, null]}}, "conductivity_over_relaxation_time_1e18_per_ohm_m_s": {"300 K": [0.25, 2.0, 11, null], "600 K": [0.21, 1.9, 11, null], "900 K": [0.19, 1.6, 9.7, null]}, "conductivity_over_relaxation_time_by_axis_1e18_per_ohm_m_s": {"a": {"300 K": [0.25, 2.1, 12, null], "600 K": [0.22, 1.9, 11, null], "900 K": [0.19, 1.6, 10, null]}, "c": {"300 K": [0.24, 1.9, 9.9, null], "600 K": [0.2, 1.8, 9.2, null], "900 K": [0.18, 1.5, 8.1, null]}}, "undoped_seebeck_coefficient_microvolt_per_K": {"600 K": -449, "900 K": -286}, "undoped_seebeck_coefficient_with_scattering_by_density_of_states_microvolt_per_K": {"600 K": -620, "900 K": -404}, "undoped_seebeck_coefficient_by_axis_microvolt_per_K": {"a": {"600 K": -457, "900 K": -296}, "c": {"600 K": -434, "900 K": -267}}, "undoped_conductivity_over_relaxation_time_1e18_per_ohm_m_s": {"600 K": 0.0025, "900 K": 0.052}, "undoped_conductivity_over_relaxation_time_by_axis_1e18_per_ohm_m_s": {"a": {"600 K": 0.0025, "900 K": 0.053}, "c": {"600 K": 0.0024, "900 K": 0.05}}, "undoped_carriers_of_each_sign_per_cm3": {"600 K": 9600000000000000.0, "900 K": 2.4e+17}, "fermi_level_above_the_conduction_band_bottom_eV": {"300 K": [0.02, 0.14, 0.44, null], "600 K": [-0.04, 0.12, 0.41, null], "900 K": [-0.13, 0.07, 0.36, null]}, "conductivity_mass_in_electron_masses": {"300 K": [0.11, 0.14, 0.25, null], "600 K": [0.13, 0.15, 0.27, null], "900 K": [0.16, 0.18, 0.29, null]}, "seebeck_mass_in_electron_masses": {"300 K": [0.1, 0.11, 0.31, null], "600 K": [0.11, 0.12, 0.3, null], "900 K": [0.13, 0.15, 0.32, null]}, "highest_power_factor_over_relaxation_time_1e10_W_per_m_K2_s": {"300 K": 3.0, "600 K": 10, "900 K": 20}, "doping_at_that_power_factor_per_cm3": {"300 K": 2e+20, "600 K": 2e+20, "900 K": 3e+20}, "seebeck_coefficient_at_that_power_factor_microvolt_per_K": {"300 K": -43, "600 K": -76, "900 K": -101}, "with_a_coefficient_of_at_least_100_microvolt_per_K": {"highest_power_factor_over_relaxation_time_1e10_W_per_m_K2_s": {"300 K": 1.2, "600 K": 3.4}, "doping_at_that_power_factor_per_cm3": {"300 K": 3e+18, "600 K": 2e+19}, "seebeck_coefficient_at_that_power_factor_microvolt_per_K": {"300 K": -137, "600 K": -101}}, "gap_of_these_bands_eV": 0.75}, "structure": {"cell": {"a": 5.804, "c": 11.531}, "sites": [["Ag", "2a", 0, 0, 0], ["Cu", "2c", 0, 0.5, 0.25], ["Zn", "2b", 0, 0, 0.5], ["Sn", "2d", 0, 0.5, 0.75], ["Se", "8g", 0.2257, 0.2497, 0.3727]], "relaxed_in": "r²SCAN+rVV10", "starting_structure": "a calculated one from the Open Quantum Materials Database"}, "ground_state": {"method": "r²SCAN+rVV10", "program": "dft", "energy_above_hull_meV_per_atom": 21, "magnetic_order": "none"}, "notes_on_the_results": {"notes": ["The bands are r²SCAN's, corrected by a fit to HSE06's own levels at 49 k-points. Near the edges the fit misses a point that is left out of it by about 7 meV, on average.", "The bands have a gap of 0.75 eV, against a gap of 0.10 eV in r²SCAN with spin–orbit coupling. HSE06 was made self-consistent on a thin k-mesh, which can widen a narrow gap by about 0.05 eV.", "Within 0.3 eV of their bottom, the conduction bands have minima at Γ (one valley).", "The undoped crystal's own electrons and holes change the coefficient by 10 μV/K or more up to 10¹⁸ per cm³ at 900 K, and the second set's often at heavier doping and lower temperature too. Those values hang on the gap, and on giving electrons and holes the same relaxation time.", "The undoped values hang on the gap, and the coefficient above all on the assumption that electrons and holes have the same relaxation time. At 600 K they hold only for a perfect crystal, since a real one's defects can outnumber so few carriers. At 300 K the gap is too wide for the sums to give them.", "A null Seebeck coefficient at one doping is where the Fermi level would lie over 0.5 eV beyond the gap, which wasn't calculated.", "The highest power factor is sought among the dopings of 10¹⁷ to 10²¹ per cm³ that give the coefficient the carriers' own sign, and leave the Fermi level within 0.5 eV of the gap. At 300, 600 and 900 K it is still rising at one of those limits. At 300 and 600 K its coefficient is under 100 μV/K in size, so the carriers' own conduction of heat would leave a poor thermoelectric."]}, "run_times": {"this_property": ["r²SCAN single point, 2 runs (8 atoms): 15 s (200 k-points) and 30 s (4×4×4 k-mesh) on 4 vCPUs.", "r²SCAN single point with band energies, 3 runs (8 atoms, 128 k-points): from 12 s (bands at 3 k-points) to 27 s (bands at 97 k-points) on 4 vCPUs (Intel Xeon 6975P-C), summing to 53 s.", "r²SCAN+SOC single point with band energies, 7 runs (8 atoms, 5×5×5 k-mesh): from 15 s (bands at 6 k-points) to 51 s (bands at 120 k-points) on 16 vCPUs (AMD EPYC), summing to 2.9 min.", "Gaussian-process model of a hybrid's correction to the bands, 4 runs: 1 to 2 s each on 4 vCPUs (AMD EPYC), summing to 7 s.", "HSE06+SOC single point with band energies, 3 runs (8 atoms, 16 k-points, light settings): from 3.0 min (bands at 18 k-points) to 3.1 min (bands at 13 k-points) on 16 vCPUs (AMD EPYC), summing to 9.1 min.", "BoltzTraP2, band interpolation and Boltzmann transport (8 atoms, 10 bands, 214 irreducible k-points): 12 s on 4 vCPUs (AMD EPYC).", "BoltzTraP2, band interpolation and search for valleys (8 atoms, 10 bands, 214 irreducible k-points): 11 s on 4 vCPUs (AMD EPYC).", "Together these used 3.3 vCPU-hours."]}}